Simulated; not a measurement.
{"formula": "CsK3ZnBi2", "space_group": "P6_3/mmc", "property": "band gap", "method": {"name": "HSE06, without phonons or spin–orbit coupling, but for the values that name the coupling", "program": "dft", "known_error": "In our tests on 56 compounds of Tl, Pb or Bi, HSE06 without spin–orbit coupling missed the measured gap by 0.5 eV on average, and was usually too wide."}, "notes": ["The change that spin–orbit coupling makes to the gap is from HSE06 made self-consistent with it.", "The gap with the coupling is the one to compare with measurement.", "In our tests on 16 gaps under 4 eV, HSE06 with the coupling was 0.2 eV narrower than measured on average, and it can be 1 eV narrower in an ionic crystal.", "The remaining notes are on the crystal's structure and ground state.", "The ground state's two gaps alone don't show whether spin–orbit coupling has inverted the bands."], "caution": "Some of these results are doubtful; see the notes after them.", "structure": {"cell": {"a": 6.214, "c": 17.631}, "sites": [["Cs", "2b", 0, 0, 0.25], ["K", "2a", 0, 0, 0], ["K", "4f", "1/3", "2/3", 0.5978], ["Zn", "2c", "1/3", "2/3", 0.25], ["Bi", "4f", "1/3", "2/3", 0.105]], "relaxed_in": "r²SCAN+rVV10", "starting_structure": "a calculated one, made by putting other elements into a structure from the Materials Project or the Crystallography Open Database and relaxing it with the learned potential PET-OMat"}, "values": {"band_gap_eV": 1.07, "gap_type": "indirect, but nearly direct", "valence_top_at": "K", "conduction_bottom_at": "Γ", "least_direct_gap_eV": 1.08, "least_direct_gap_at": "Γ", "band_gap_with_spin_orbit_eV": 0.61, "gap_type_with_spin_orbit": "direct, or nearly so", "least_direct_gap_with_spin_orbit_eV": 0.61}, "ground_state": {"method": "r²SCAN+rVV10", "program": "dft", "energy_above_hull_meV_per_atom": 0, "band_gap_eV": 0.93, "band_gap_with_spin_orbit_eV": 0.55, "magnetic_order": "none"}, "notes_on_the_results": {"notes": ["In so narrow a gap the coupling may have inverted the bands, which this calculation doesn't check."]}, "run_times": {"this_property": ["HSE06 single point with band energies (14 atoms, 50 k-points, bands at 4 k-points): 37 s on 32 vCPUs (Intel Xeon).", "HSE06 single point with band energies, 2 runs (14 atoms): 18 s (9 k-points, bands at 4 k-points) and 20 s (18 k-points, bands at 2 k-points) on 16 vCPUs.", "HSE06+SOC single point (14 atoms, 18 k-points): 93 s on 32 vCPUs (Intel Xeon).", "Together these used 79 vCPU-minutes."]}}